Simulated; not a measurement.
{"formula": "La2CuZn5", "space_group": "Cmcm", "property": "Bader charges", "method": {"name": "r²SCAN, with Bader's analysis of the density", "program": "our DFT code", "known_error": "In our tests on over 100 crystals, our DFT code's and VASP's mean charges of an element differed by 0.01 e in the median, and by about 0.3 e at most, in perchlorates, where our DFT code's match a calculation with all the electrons."}, "notes": ["Sites are numbered by element in the order of the structure's list, and are given only where an element's atoms differ by 0.05 e or more.", "A Bader charge is not an oxidation state: in a salt it's usually smaller, and in an alloy it also counts how the atoms share the space.", "Our own script averages the atoms' charges, and gives any maximum of the density on a bond between two like atoms of a non-metal or metalloid to those atoms.", "Electrons between the atoms, as in an electride, count as an atom's unless the density has a maximum there."], "values": {"mean_charges_e": {"La": 1.41, "Cu": -0.81, "Zn": -0.4}, "charges_of_unlike_sites_e": {"La1": 1.45, "La2": 1.38, "Zn1": -0.27, "Zn2": -0.43, "Zn3": -0.44}, "mean_basin_volumes_Å3": {"La": 23.3, "Cu": 22.2, "Zn": 18.6}}, "structure": {"cell": {"a": 4.399, "b": 16.382, "c": 8.972}, "sites": [["La", "4a", 0, 0, 0], ["La", "4c", 0, 0.2012, 0.25], ["Cu", "4c", 0, 0.558, 0.25], ["Zn", "4c", 0, 0.4055, 0.25], ["Zn", "8f", 0, 0.1841, 0.6097], ["Zn", "8f", 0, 0.3494, 0.5191]], "relaxed_in": "r²SCAN", "starting_structure": "a calculated one from the Alexandria database"}, "ground_state": {"method": "r²SCAN", "program": "our DFT code", "energy_above_hull_meV_per_atom": 49, "magnetic_order": "none"}, "run_times": {"this_property": ["Our DFT code, r²SCAN single point with Bader charges (16 atoms, 270 k-points): 26 s on 16 vCPUs (AMD EPYC)."]}}